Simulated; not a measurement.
{"formula": "Zr2RuPt5", "space_group": "Pbam", "property": "Mössbauer parameters", "of": {"nucleus": "99Ru"}, "method": {"name": "r²SCAN", "program": "dft", "known_error": "In our tests its isomer shifts missed 11 measured ones by 0.06 mm/s on average, of a range of 1.9."}, "notes": ["The parameters are for atoms at rest. Velocities are for the γ ray of 89.4 keV. The coupling is eQVzz, for the excited level's tabulated quadrupole moment Q of +231 mb (Stone, IAEA, INDC(NDS)-0833, 2021).", "The isomer shift is against Ru metal, from the density at the nucleus by a straight line that is fitted to the measured shifts of 11 sites. Four of those are complex ions, which we calculated in salts of our own choice. We haven't compared this nucleus's calculated couplings with measured ones.", "Spin–orbit coupling is left out, which can move the gradients at and beside Pt. In our tests it moved some heavy elements' by next to nothing, and Bi's in Bi₂Se₃ by over half."], "caution": "Some of these results are doubtful; see the notes after them.", "structure": {"cell": {"a": 5.681, "b": 11.371, "c": 3.969}, "sites": [["Zr", "4g", 0.2387, 0.1212, 0], ["Ru", "2b", 0, 0, 0.5], ["Pt", "2d", 0, 0.5, 0.5], ["Pt", "4g", 0.2476, 0.3764, 0], ["Pt", "4h", 0.0072, 0.7508, 0.5]], "relaxed_in": "r²SCAN", "starting_structure": "a guess, made by putting other elements into another crystal's structure, and relaxing or resizing it with learned potentials"}, "values": {"sites": {"Ru": {"isomer_shift_mm_per_s": -0.32, "quadrupole_coupling_mm_per_s": -0.24, "Vzz_1e21_V_per_m2": -3.14, "asymmetry": 0.02, "Vzz_axis": "at 89° to its shortest bond (to Zr)"}}}, "ground_state": {"method": "r²SCAN", "program": "dft", "energy_above_hull_meV_per_atom": 6, "magnetic_order": "none"}, "notes_on_the_results": {"notes": ["At Ru, a coarser mesh of k-points changes the quadrupole coupling by 0.02 mm/s.", "By Löwdin's projections, Ru's d orbitals hold 7.42 electrons, and dxy + dx²−y² − (dxz + dyz)/2 − dz² is +0.13, with z along the axis of Vzz. These counts move charge from anions to cations, so they compare only between sites with like neighbours, and to about 0.03 electron. A positive imbalance makes Vzz more positive, but uneven p orbitals, which aren't counted, often outweigh it."]}, "run_times": {"this_property": ["r²SCAN single point with electric field gradients, 2 runs (16 atoms): 17 s (324 k-points) and 23 s (704 k-points) on 16 vCPUs.", "r²SCAN single point (16 atoms, 324 k-points): 46 s on 16 vCPUs (Intel Xeon).", "Together these used 23 vCPU-minutes."]}}